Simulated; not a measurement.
{"formula": "VMoNi14", "space_group": "P4/mmm", "property": "relaxed structure and formation energy", "method": {"name": "r²SCAN", "program": "dft", "known_error": "On magnetic metals in our tests, it missed measured formation enthalpies by 0.08 eV per atom and volumes by 2% on average. Its competing phases and elements may have used any of our builds. Put on one zero, their energies agreed within 0.13 meV per atom in nine of ten, but about one magnetic run in fifty ended in another state."}, "notes": ["A learned potential took the relaxation's first steps, and DFT finished it. No distortion of lower symmetry was looked for, except any that an order of spins or orbitals brings, so the crystal may be unstable against one.", "The hull is built from a list of measured and predicted phases of these elements, in the same method. Most of those were relaxed by a learned potential and then loosely by DFT, which in a few left the potential's cell as it was.", "In our tests the cohesive energies of 22 transition metals missed by 0.4 eV per atom on average, and a compound carries its elements' errors in proportion.", "The states at the Fermi level are averaged over about 0.1 eV.", "A label such as Ni1 counts that element's sites, in the structure's order.", "The formation energy is relative to bcc V, bcc Mo and ferromagnetic fcc Ni.", "Our list of phases has no other structure of this formula, so none was compared.", "r²SCAN can give a metal moments that are too large, or that the real one lacks, and can choose the wrong order."], "caution": "Some of these results are doubtful; see the notes after them.", "values": {"formation_energy_eV_per_atom": -0.036, "energy_above_hull_meV_per_atom": 33, "cohesive_energy_eV_per_atom": 4.75, "band_gap_eV": 0.0, "states_at_fermi_level_per_eV_per_atom": 0.97, "unenhanced_sommerfeld_coefficient_mJ_per_K2_per_mol_of_atoms": 2.28, "density_g_per_cm3": 9.25, "volume_Å3_per_atom": 10.87, "magnetic_order": "antiferromagnetic", "kind_of_order_is_decided_in_this_method": false, "net_moment_μB_per_formula_unit": 0.0, "dimensions_of_bonding": 3, "is_polar": false, "nearest_neighbours_Å": {"Ni–Ni": 2.46, "V–Ni": 2.48, "Mo–Ni": 2.49}, "neighbours": {"V": "12 Ni (8 at 2.48 and 4 at 2.49 Å) [cuboctahedron]", "Mo": "12 Ni (4 at 2.49 and 8 at 2.50 Å) [cuboctahedron]", "Ni1, Ni2 and Ni3": "12 Ni at 2.46 to 2.49 Å [cuboctahedron]", "Ni4": "8 Ni at 2.49 Å, 2 V at 2.49 Å and 2 Mo at 2.49 Å [cuboctahedron]", "Ni5": "10 Ni at 2.46 to 2.52 Å, 1 V at 2.48 Å and 1 Mo at 2.50 Å [cuboctahedron]"}, "shortest_distances_of_other_pairs_Å": {"V–Mo": 3.53}, "lowest_mixture_of_other_formulas": [{"formula": "Ni", "share_of_atoms": 0.5}, {"formula": "MoNi3", "space_group": "Pmmn", "share_of_atoms": 0.25, "formation_energy_eV_per_atom": -0.054, "structure_is_from": "the Materials Project"}, {"formula": "VNi3", "space_group": "I4/mmm", "share_of_atoms": 0.25, "formation_energy_eV_per_atom": -0.223, "structure_is_from": "the Materials Project"}], "energy_above_that_mixture_meV_per_atom": 33}, "structure": {"cell": {"a": 4.988, "c": 6.993}, "sites": [["V", "1a", 0, 0, 0], ["Mo", "1c", 0.5, 0.5, 0], ["Ni", "1b", 0, 0, 0.5], ["Ni", "1d", 0.5, 0.5, 0.5], ["Ni", "2e", 0, 0.5, 0.5], ["Ni", "2f", 0, 0.5, 0], ["Ni", "8r", 0.2478, 0.2478, 0.2518]], "relaxed_in": "r²SCAN", "before_relaxation": {"source": "a calculated one from the Alexandria database", "space_group": "P4/mmm", "cell": {"a": 5.051, "c": 7.042}, "sites": [["V", "1a", 0, 0, 0], ["Mo", "1c", 0.5, 0.5, 0], ["Ni", "1b", 0, 0, 0.5], ["Ni", "1d", 0.5, 0.5, 0.5], ["Ni", "2e", 0, 0.5, 0.5], ["Ni", "2f", 0, 0.5, 0], ["Ni", "8r", 0.2479, 0.2479, 0.2506]]}}, "notes_on_the_results": {"notes": ["The magnetic order is undecided, since the lowest states are too close to rank with confidence."]}, "run_times": {"relaxation_and_ground_state": ["The learned potential PET-OMat, first guess at the structure, which DFT may not use (16 atoms): 14 s on 4 vCPUs (AMD EPYC).", "r²SCAN single point (16 atoms, 64 k-points, spin-polarised): 2.0 min on 4 vCPUs (Intel Xeon).", "r²SCAN relaxation, 2 runs (spin-polarised): 33 s (16 atoms, 216 k-points, 5 steps) and 1.8 min (32 atoms, 600 k-points, 4 steps) on 16 vCPUs.", "r²SCAN single point, 9 runs (16 atoms, 256 k-points, light settings): from 24 s to 71 s (spin-polarised) on 4 vCPUs (Intel Xeon), summing to 8.6 min.", "r²SCAN single point, 14 runs (spin-polarised): from 13 s (16 atoms, 256 k-points, light settings) to 6.7 min (32 atoms, 128 k-points, light settings) on 16 vCPUs, summing to 21 min.", "r²SCAN single point with band energies (32 atoms, 600 k-points, bands at 85 k-points, spin-polarised): 5.8 min on 16 vCPUs (Intel Xeon).", "Together these used 8.5 vCPU-hours."]}}